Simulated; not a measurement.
{"series": "Al(CH3CH(CH2)CH3)2(CH2CHCH2)* → Al(CH3CH(CH2)CH3)2* + CH2CHCH2* (CH3CH(CH2)CH3 is isobutyl, C4H9), on the clean faces of conductors", "what_changes": "the face", "about": "These values are gathered from the members' own records, and the series may have further members that aren't given here. A pair of members is compared in the methods that have both. The methods disagree on it if two put it in opposite orders, each by more than any stated margin, and it's otherwise too close to tell if one is within that margin. Signs are counted likewise. A percentage is null where the mean size is within the margin. Agreement between methods doesn't show that they're right.", "quantities": [{"quantity": "the reaction's energy, in eV", "methods_and_checks": ["Plane-wave PAW DFT. rev-vdW-DF2 made the structures and vibrations, from starts that learned potentials proposed, and r²SCAN+rVV10, optB88-vdW and RPBE are single points on those structures. optB88-vdW is close kin to rev-vdW-DF2, so their agreement shows little, and RPBE has no dispersion, so it binds large fragments too weakly. A star marks what is adsorbed. Each fragment is alone in its cell on a clean face, where a film that grows is crowded and rough. Energies are electronic, with no zero-point energy unless they say so. Against 9 binding energies of H, O and small molecules on Ru, Rh and Ir, derived from measurements, the mean absolute error was 0.33 eV (29% of the mean size) in rev-vdW-DF2, 0.49 (43%) in r²SCAN+rVV10, 0.33 (29%) in optB88-vdW and 0.29 (25%) in RPBE. In rev-vdW-DF2, all of them were too strong. RPBE's error is mostly that of NH₃ and two alkanes, which it binds too weakly or not at all. In rev-vdW-DF2, 7 differences between them of over 0.2 eV (0.61 on average) were 25% off, and 100% had the right sign. So rev-vdW-DF2 missed our pass mark (0.2 eV and 25%, with differences under 50% off and 85% right in sign). Trends between faces are barely tested. No measured case had a halogen, a precursor or a large ligand, or was on Mo or a compound. In all 26 whole reactions that were checked against tabulated enthalpies (of metal halides, carbonyls and RuO₄), all four methods put the way from the gaseous precursor to the film too far uphill, by a mean 1.6 to 1.9 eV a molecule (47% to 57% of the mean size). Their spread doesn't show this error, and how it's shared among the steps is unknown."], "members": [{"member": "CoAl(110)", "note": "Al(CH3CH(CH2)CH3)2(CH2CHCH2)* had the program's warning on its electronic state: unconfirmed nonmagnetic state. Al(CH3CH(CH2)CH3)2(CH2CHCH2)* is 0.27 eV higher in rev-vdW-DF2 in the lowest pose found with no bond past the usual limit.", "rev-vdW-DF2": -0.21, "r²SCAN+rVV10": -0.26, "optB88-vdW": -0.24, "RPBE": -0.18}, {"member": "IrAl(110)", "note": "Al(CH3CH(CH2)CH3)2(CH2CHCH2)* has a pose 0.27 eV lower in rev-vdW-DF2 that counts as broken, though its Al–C distance is only 2.77 Å, so its energy depends on where a bond is taken to end.", "rev-vdW-DF2": -0.82, "r²SCAN+rVV10": -0.83, "optB88-vdW": -0.79, "RPBE": -1.02}, {"member": "NiAl(100)", "rev-vdW-DF2": -0.55, "r²SCAN+rVV10": -0.48, "optB88-vdW": -0.51, "RPBE": -0.85}, {"member": "NiAl(110)", "rev-vdW-DF2": -0.31, "r²SCAN+rVV10": -0.26, "optB88-vdW": -0.38, "RPBE": -0.37}, {"member": "Ni₂Al₃(10-11)", "rev-vdW-DF2": -0.53, "r²SCAN+rVV10": -0.53, "optB88-vdW": -0.52, "RPBE": -0.64}, {"member": "RhAl(110)", "note": "Al(CH3CH(CH2)CH3)2(CH2CHCH2)* is 0.30 eV higher in rev-vdW-DF2 in the lowest pose found with no bond past the usual limit.", "rev-vdW-DF2": -0.47, "r²SCAN+rVV10": -0.52, "optB88-vdW": -0.49, "RPBE": -0.22}]}, {"quantity": "the barrier, as the rise from the reactants to the highest of them, the top and the products, in eV"}]}